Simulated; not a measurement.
{"film": "amorphous In–Ga oxide (In:Ga = 2:1)", "defect": "an added O₂ molecule", "series": "O₂ molecules in amorphous In–Ga oxide (In:Ga = 2:1), from site to site", "method": "Plane-wave PAW DFT in our DFT code, at the one k-point (¼, ¼, ¼) and at the film's own fixed lattice. r²SCAN found the structures, with the middle of a smooth cutoff at 330 eV in the searches and then at 540 eV. HSE06, DD-PBE0 and HISS are single points at those structures, at 510 eV. DD-PBE0 has 1/ε∞ = 0.259 of exact exchange, by the film's calculated ε∞, and HISS is a double range-separated hybrid. An even number of electrons was relaxed without spin, and then tested for a lower magnetic state in r²SCAN, but not in the hybrids. \"HSE06, relaxed\" is no single point, but has each structure converged again in HSE06. At each charge DFT relaxed starting structures about the site. Where a first round of those gave a form of the wanted sort, with an even number of electrons, a learned potential proposed more. The lowest form of that sort was taken, which needn't be the lowest in the cell. Where hops were searched, it then settled, step by step, into any lower minimum that it reaches with its charge kept, either over less than 0.2 eV or, if that minimum is no hop away, by a way no higher than its lowest hop. The film wasn't annealed about it. The two added O stay bonded: as a molecule at 0, a superoxide at −1 and a peroxide at −2. Unlike other even forms, the molecule was relaxed with spin, as a triplet, and has to keep at least 1.4 of its spin of 2 on its own atoms. Two separate added O may lie lower, and so may the charge −4, as two oxide ions. The first starts lay within about 3.5 Å of the chosen O, and were followed wherever they relaxed to. No dispersion correction was added, which would lower a molecule's energy in the film. Its turning and rattling are treated as harmonic vibrations, which is crude in a wide void. A formation energy has the Fermi level at the same method's conduction edge, counts O from ½O₂ at rest, and has Kumagai and Oba's correction for a charge's images. A level (q/q′) is the Fermi level at which those charges' lowest forms tie. Unless they say otherwise, levels are counted from the same method's conduction edge in the perfect cell, with its atoms at rest, so a positive one is in the band. The valence edge is that cell's highest filled level, and a level under it means that the holes would rather be in the band. Two charges' forms may lie at different places, and what is calculated from both then includes the energy of that move. The edges are from a 2×2×2 mesh through Γ. Electrons that spread over more than a quarter of the atoms are the band's, and give no value. Atoms' charges and spins, lengths and harmonic wavenumbers are r²SCAN's, the last with all but the defect's own atoms held. A free energy adds the ideal gases, those atoms' modes and an O₂'s spin states, less the chosen O's three modes for each O of the film that those atoms include or replace, and no other change in the film's vibrations or edges. To see whether the glass itself had relaxed, each of r²SCAN's forms was undone and relaxed, which can miss a gain. A form one hop away wasn't, and may include one. It's the end of a hop that was recorded, and others may end lower. In, Ga and Zn count as bonded to O, F or N within 2.65, 2.35 and 2.5 Å, and to Cl within 0.35 more. Two anions are bonded within 2.1 Å, or 2.3 with Cl. A metal's count of O leaves out an added O₂. Its bond to O is broken or made if it passes that length by 0.15 Å on both sides. Coordinates are in Å from the middle of the defect's anions, or from the O that has most of a lone hole, as are a form's distances to the chosen site and to other forms. The film's change leaves out any atom that is added or taken out, with its bonds.", "film's_making": "The film is modelled by 8 cubic, periodic and stoichiometric cells of 180 atoms, with no surface and no hydrogen of their own. A learned potential cooled each from a melt, at 10 K/ps from 1,900 to 700 K, at no pressure. r²SCAN relaxed the cells to zero pressure, though a cube keeps a shear stress of about 1 GPa, and aged them: it put a vacancy (neutral, and +2) or a proton at each O, or a hydride beside each metal atom, relaxed, undid that and relaxed again, and kept any form that was over 0.04 eV lower with no O–O or metal–metal bond. A wider search can still find lower ones. A sputtered or ALD film isn't made so, and its structure may differ.", "known_errors": "At 30 sites of ten such defects in three compositions, r²SCAN's search was repeated with up to twice the starts and other random shakes. Of their 55 forms, 51 kept their energy within 0.05 eV. The other four differed by 0.3 to 0.5 eV (20 to 35% of r²SCAN's mean gap), two each way, so a search can miss a lower form. In cells four times as large, relaxed again in r²SCAN at the lower cutoff and with no new search, 55 formation energies moved by 0.13 eV, and 39 levels by 0.12 (root mean squares; both about 9% of that gap). Those of charged added O, of two holes and of two trapped electrons moved by up to 0.5. At the same structures, 16 r²SCAN levels differed in VASP by 0.04 eV, and 47 formation energies by 0.08 (root mean squares; 3 and 6% of that gap). From each method's conduction edge, 27 two-electron levels of added O, and of N, F or Cl in an O's place, lay on average 0.60 eV higher in r²SCAN than in the RPA with G₀W₀'s edge, and 0.42 higher in HSE06 (20 and 14% of G₀W₀'s gap). DD-PBE0's and HISS's differed from the RPA's by 2 and 4% of it (root mean squares).", "lab_check": "No energy or level of this defect in an amorphous film was compared with a measurement, so those and their trends with composition are unchecked. We found no sound measured energy of a peroxide of In, Ga or Zn. In crystals, the enthalpies of making Li₂O₂, SrO₂ and BaO₂ from their metals' oxides and O₂ were compared with measured ones, at 298 K and with r²SCAN's harmonic modes. HSE06's were too high by 0.29 eV for each added O (a root mean square; 49% of their size), which misses our bar of 0.2 eV, DD-PBE0's by 49%, HISS's by 41% and r²SCAN's by 27%. HSE06's changes between metals were off by 17% of the measured changes, within our bar of 50%. HSE06's gap of amorphous InGaZnO₄ is 21% under measured ones, and DD-PBE0's and HISS's are 8 to 9% over.", "cell": {"atoms": "In48 Ga24 O108", "side_Å": 13.25, "film's_density_g/cm³": 6.44}, "site": "cell 1, site 98, an O that was chosen beside its cell's widest void", "cell's_gap_eV": {"r²SCAN": 1.44, "HSE06": 2.44, "DD-PBE0": 3.22, "HISS": 3.4, "HSE06, relaxed": 2.55}, "calculated_static_permittivity_in_the_correction": 14.8, "charges": [{"charge": "0", "starting_structures": "28, of which 8 shared their charge with a band, or had another spin on the molecule", "it_is": "a triplet O₂ molecule", "bonds": ["O–O at 1.226 Å"], "its_anions": [{"atom": "O", "its_metals_(and_how_many_O_each_has)": "Ga at 2.33 Å (4 O)", "Bader_charge_e": -0.12, "spin": 0.84}, {"atom": "O", "its_metals_(and_how_many_O_each_has)": "In at 2.41 Å (5 O)", "Bader_charge_e": -0.11, "spin": 0.82}], "from_the_chosen_site_Å": 2.51, "film's_change": {"furthest_move": "O by 0.99 Å", "move_over_0.5_Å": "1 O", "bonds_made": "1 In–O"}, "atoms_within_3.5_Å_xyz": "O 0.34 0.51 0.02; O -0.34 -0.51 -0.02; In 1.22 -1.84 -1.28; O 0.65 -0.24 -2.48; Ga 0.16 1.67 2.03; O 0.98 0.09 2.48; O -1.24 2.20 0.91; O -2.77 -0.26 -0.21; O 1.43 -2.42 0.80; O 2.52 1.59 -0.59; In 1.09 1.91 -2.16; O -1.00 1.94 -2.21; In 0.27 -1.99 2.42; O -1.72 -1.95 1.78; In -2.53 1.71 -0.85; Ga -2.98 -0.62 1.55; O -0.44 -3.16 -1.28", "its_own_atoms'_wavenumbers_cm⁻¹": [1423, 307, 263, 194, 160, 136], "formation_energy_eV": {"r²SCAN": 1.63, "HSE06": 2.05, "DD-PBE0": 2.03, "HISS": 1.78, "HSE06, relaxed": 2.04}, "to_add_for_a_free_energy_eV": {"against": "0.2 bar of O₂", "100 °C": 0.67, "250 °C": 0.92}}, {"charge": "−1", "starting_structures": "14, of which 1 shared their charge with a band, or had another spin on the molecule", "it_is": "a superoxide ion", "bonds": ["O–O at 1.313 Å"], "its_anions": [{"atom": "O", "its_metals_(and_how_many_O_each_has)": "In at 2.33 Å (5 O)", "Bader_charge_e": -0.32, "spin": 0.52}, {"atom": "O", "its_metals_(and_how_many_O_each_has)": "Ga at 2.09 Å (5 O), In at 2.27 Å (5 O)", "Bader_charge_e": -0.48, "spin": 0.39}], "from_the_chosen_site_Å": 2.91, "film's_change": {"furthest_move": "O by 1.19 Å", "move_over_0.5_Å": "8 O, 1 In and 1 Ga", "bonds_broken": "4 In–O and 1 Ga–O", "bonds_made": "4 In–O and 1 Ga–O"}, "its_own_atoms'_wavenumbers_cm⁻¹": [1205, 516, 314, 276, 174, 152], "highest_filled_Kohn–Sham_level,_where_it's_over_the_valence_edge_and_lies_at_the_defect,_from_the_conduction_edge_eV": {"r²SCAN": -1.21, "HSE06, relaxed": -2.23}, "formation_energy_eV": {"r²SCAN": 0.74, "HSE06": 0.8, "DD-PBE0": 0.43, "HISS": -0.02, "HSE06, relaxed": 0.78}, "of_which_the_images'_correction_in_r²SCAN_eV": 0.04, "to_add_for_a_free_energy_eV": {"against": "0.2 bar of O₂"}}, {"charge": "−2", "starting_structures": "49", "it_is": "a peroxide ion", "bonds": ["O–O at 1.482 Å"], "its_anions": [{"atom": "O", "its_metals_(and_how_many_O_each_has)": "Ga at 1.92 Å (3 O), Ga at 2.24 Å (4 O), In at 2.30 Å (5 O)", "Bader_charge_e": -0.74}, {"atom": "O", "its_metals_(and_how_many_O_each_has)": "In at 2.20 Å (4 O), In at 2.29 Å (5 O), In at 2.38 Å (5 O)", "Bader_charge_e": -0.7}], "from_the_chosen_site_Å": 3.59, "film's_change": {"furthest_move": "O by 2.35 Å", "move_over_0.5_Å": "3 O, 2 Ga and 2 In", "bonds_broken": "5 In–O and 2 Ga–O", "bonds_made": "4 In–O and 3 Ga–O"}, "atoms_within_3.5_Å_xyz": "O -0.35 -0.03 -0.65; O 0.35 0.03 0.65; Ga -0.06 1.81 -1.14; In 2.46 0.40 0.15; O 0.96 -2.39 -0.07; O -2.08 -1.29 0.89; O -0.58 2.54 0.45; In -0.17 -2.06 1.67; In 0.22 -1.84 -1.96; Ga -2.48 -0.68 -0.83; In -0.50 1.33 2.33; O 1.71 1.56 -1.61; O -1.83 -0.78 -2.63; O -0.21 -0.55 3.26; O -0.84 1.95 -2.74; O -3.07 1.15 -1.20", "its_own_atoms'_wavenumbers_cm⁻¹": [846, 560, 476, 393, 338, 292], "formation_energy_eV": {"r²SCAN": 0.41, "HSE06": 0.54, "DD-PBE0": -0.16, "HISS": -0.49}, "of_which_the_images'_correction_in_r²SCAN_eV": 0.31, "to_add_for_a_free_energy_eV": {"against": "0.2 bar of O₂"}}], "between_the_charges'_forms_in_r²SCAN_Å": {"0 and −1": 1.1, "0 and −2": 3.6, "−1 and −2": 2.7}, "levels_from_the_conduction_edge_eV": {"(0/−2)": {"r²SCAN": -0.61, "HSE06": -0.76, "DD-PBE0": -1.09, "HISS": -1.14}, "(0/−1)": {"r²SCAN": -0.89, "HSE06": -1.25, "DD-PBE0": -1.6, "HISS": -1.8, "HSE06, relaxed": -1.26}, "(−1/−2)": {"r²SCAN": -0.33, "HSE06": -0.26, "DD-PBE0": -0.59, "HISS": -0.47}}, "correlation_energy_U,_the_second_electron's_level_less_the_first's_eV": {"r²SCAN": 0.56, "HSE06": 0.99, "DD-PBE0": 1.01, "HISS": 1.33}, "stablest_of_these_charges_at_the_conduction_edge,_before_any_hop": {"r²SCAN": "−2", "HSE06": "−2", "DD-PBE0": "−2", "HISS": "−2"}, "those_methods_agree_on_it": true, "notes": ["At charge −2, relaxing in HSE06 led to another structure, with a move of 1.0 Å, so that has no value.", "At charge −2, the film doesn't go back once the defect is undone, but in r²SCAN stays 0.25 eV over where it began."], "note_on_the_runs": "A run of rough relaxations has up to four, with the time of all and the steps of the longest.", "run_times": ["rough r²SCAN relaxations of a search, in our DFT code, 7 runs (182 atoms): 879 to 2,122 s each on 8 vCPUs (AMD EPYC, AMD EPYC 9755).", "rough r²SCAN relaxations of a search, in our DFT code, 33 runs (180 to 182 atoms): 134 to 2,436 s each on 4 vCPUs (AMD EPYC, Intel Xeon).", "relaxations with a learned potential, and not DFT, 2 runs (182 atoms): 8 to 9 s each on one shared H100.", "r²SCAN relaxation and single point, in our DFT code (182 atoms): 990 s on 16 vCPUs (Intel Xeon).", "single points in HSE06, DD-PBE0, HISS, with the search for lower states, in our DFT code, 3 runs (182 atoms): 56 to 206 s each on one H100.", "HSE06 relaxation and single point, in our DFT code, 3 runs (182 atoms): 33 to 82 s each on one H100.", "r²SCAN force constants by finite differences, in our DFT code, 4 runs (180 to 182 atoms): 252 to 1,539 s each on 8 vCPUs (AMD EPYC, Intel Xeon).", "r²SCAN relaxation and single point, in our DFT code, 3 runs (180 to 182 atoms): 223 to 1,189 s each on 8 vCPUs (AMD EPYC, Intel Xeon).", "the molecule O₂ in each method, in our DFT code (2 atoms): 82 s on one H200.", "rough r²SCAN relaxations of a search, in our DFT code (180 atoms): 18 s on one H200.", "r²SCAN relaxation and single point, in our DFT code (180 atoms): 16 s on one H200.", "single points in HSE06, DD-PBE0, HISS, with the search for lower states, in our DFT code (180 atoms): 48 s on one H200.", "HSE06 relaxation and single point, in our DFT code (180 atoms): 24 s on one H200.", "single points in r²SCAN, HSE06, DD-PBE0, HISS, with the search for lower states, in our DFT code (180 atoms): 141 s on one H200.", "single points in HSE06, with the search for lower states, in our DFT code (180 atoms): 38 s on one H200."]}